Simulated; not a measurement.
{"layers_of": "SiCl", "formula": "SiCl", "series": "Only the coverage changes.", "face": "PtSi(011)", "about": "Part of a network of reactions for the thermal atomic layer deposition of PtSi on itself. The slab was cut from the crystal at rev-vdW-DF2's lattice (a = 5.657, b = 3.626, c = 5.967 Å), and is 8.2 Å thick, with its lowest 50% of atoms held and Si outermost. In rev-vdW-DF2 it had the lowest surface energy of 37 endings of 9 low-index faces that aren't polar, each in its smallest cell, at chemical potentials midway between those of the film's equilibria with its two neighbouring solids. In rev-vdW-DF2's tests of this slab with Cl, CO and an adatom, a finer k-mesh than the energies' moved an energy of adsorption by up to 0.02 eV (1.4%), and more held layers by 0.11 eV (9.7%), where the percentages are of those energies' mean size.", "method": "Plane-wave PAW DFT in our DFT code. rev-vdW-DF2 made the structures and vibrations, from starts that learned potentials proposed, and r²SCAN+rVV10, optB88-vdW and RPBE are single points on those structures. optB88-vdW is close kin to rev-vdW-DF2, so their agreement shows little. RPBE has no dispersion, so it binds large fragments too weakly, to the slab and to each other. A star marks what is adsorbed. Energies are electronic, with no zero-point energy unless they say so. PET-MAD ran with D3 dispersion. The slab is Pt48Si48, with its lowest 48 atoms held, in a cell of 1.58 nm² by 25 Å, with a dipole correction. Its k-mesh is 2×2 shifted for structures and 2×2 shifted for energies, which are extrapolated from a Gaussian smearing of 0.2 eV. Each energy had a search for lower electronic states. rev-vdW-DF2's also tested for a magnet, and the other methods have spin only where it found one. Each layer is the lowest that was found with every copy whole and touching the slab, and with no atom of the slab over about 1.8 Å from its site. It has to repeat with the cell, so an order that doesn't fit is missed. Copies may not come within bonding distance, of about 1.25 single bonds, except by metal, Si or B atoms, or as bare P. Nothing here tests a layer against breaking up, or against a compound of the film.", "known_errors": ["Against 9 binding energies of H, O and small molecules on Ru, Rh and Ir, derived from measurements, the mean absolute error was 0.33 eV (29% of the mean size) in rev-vdW-DF2, 0.49 (43%) in r²SCAN+rVV10, 0.33 (29%) in optB88-vdW and 0.29 (25%) in RPBE. In rev-vdW-DF2, all of them were too strong. RPBE's error is mostly that of NH₃ and two alkanes, which it binds too weakly or not at all. In rev-vdW-DF2, 7 differences between them of over 0.2 eV (0.61 on average) were 25% off, and 100% had the right sign. So rev-vdW-DF2 missed our pass mark (0.2 eV and 25%, with differences under 50% off and 85% right in sign). Trends between faces are barely tested. No measured case had a halogen, a precursor or a large ligand, or was on Mo or a compound.", "Against the 7 densest layers seen in vacuum on Ru and Rh, the mean absolute error was 0.10 of a layer (17% of the mean size) in rev-vdW-DF2, 0.14 (23%) in r²SCAN+rVV10, 0.10 (17%) in optB88-vdW and 0.08 (14%) in RPBE. Ours end where one more molecule binds by under 30 kT, partly at assumed temperatures, and Cl's and Br's were 56% and 31% too dense in rev-vdW-DF2, though slow sticking may limit the measured ones. Against 2 measured falls of binding with coverage on Ru, the mean absolute error was 0.18 eV (41% of the mean size) in rev-vdW-DF2, 0.15 (34%) in r²SCAN+rVV10, 0.18 (40%) in optB88-vdW and 0.07 (16%) in RPBE. So rev-vdW-DF2 met our pass mark (20% in the layers, and 0.2 eV and 50% in the falls). No measured case was of a large ligand, or on Mo or a compound.", "For 42 random fragments and faces, a search twice as long from another seed differed by 0.010 eV a copy on average over 216 counts (4% of their mean change with coverage), and 0.24 at worst, where no atom of the slab had moved by over 0.8 Å. Where one had, it was 0.037 eV a copy on average over 69 counts (11% of their mean change with coverage), and 0.23 at worst.", "In 54 random cases with no spin in the narrower cells, VASP's r²SCAN+rVV10 gave the changes in a copy's mean energy with coverage within 0.011 eV of this program's on average (2.4% of their mean size), and 0.05 eV at worst."], "search": "At each count the learned potential PET-MAD began 64 to 112 relaxations, of ordered and random arrangements and of changes to the lowest. Another learned potential also ranked the lowest, with short anneals. DFT relaxed up to 5 of each count, and a lower one may exist.", "reaction": "SiH4(g) + HCl(g) → SiCl* + 2.5 H2(g)", "how_to_read": "A further copy's energy is the mean for those added since the row before. Structures have z from the clean slab's highest atom. Only the last listed copy vibrates, with everything else still, and it needn't be a typical one.", "clean_face_in_rev-vdW-DF2": {"sides_Å": [[13.3, 0.0], [-5.96, 11.88]], "repeats_of_its_smallest_cell": 4, "work_function_eV": 5.07, "highest_atoms_Å": "Si 3.23 7.17 -1.88; Si -1.58 10.14 -1.88; Si 8.04 4.20 -1.88; Si -0.44 1.22 -1.88; Si 4.39 10.55 -1.88; Si 5.53 1.64 -1.88; Si 9.20 7.59 -1.88; Si 0.72 4.61 -1.88; Pt 5.21 8.37 -1.12; Pt 0.40 11.34 -1.12; Pt 10.02 5.40 -1.12; Pt 1.54 2.43 -1.12; Pt 10.53 0.98 -1.12; Pt 5.72 3.95 -1.12; Pt -3.91 9.89 -1.12; Pt 0.90 6.92 -1.12; Pt 7.83 1.90 -0.97; Pt 3.02 4.87 -0.96; Pt 6.69 10.82 -0.96; Pt -1.80 7.84 -0.97; Pt 2.43 9.34 -0.97; Pt 3.58 0.42 -0.97; Pt 7.24 6.37 -0.97; Pt -1.24 3.40 -0.97; Si 0.15 9.08 0.00; Si 1.30 0.17 0.00; Si 4.96 6.11 0.00; Si 9.77 3.14 0.00; Si 2.66 11.63 0.00; Si 3.81 2.72 0.00; Si 7.48 8.66 0.00; Si -1.00 5.69 -0.01"}, "layers": [{"copies": 1, "per_nm²": 0.6, "each_further_copy_eV": {"rev-vdW-DF2": -1.25, "r²SCAN+rVV10": -1.21, "optB88-vdW": -1.2, "RPBE": -0.71, "range": "0.54 eV, 49% of their mean size (0.05 eV without RPBE)", "signs": "agree"}, "in_rev-vdW-DF2": {"copies_by_their_bonds": {"Si to 2 Pt and 1 Si": 1}, "bonds_to_the_slab_Å": {"Si–Pt": "2.42 to 2.46", "Si–Si": "2.40"}, "mean_bader_charge_e": 0.44, "work_function_eV": 5.09, "largest_move_of_a_slab_atom_Å": 0.28, "the_last_copy's_wavenumbers_cm-1": "52 72 153 219 311 521", "structure_Å": "Si 1.31 5.64 0.85; Cl 1.72 6.66 2.62"}}, {"copies": 4, "per_nm²": 2.5, "each_further_copy_eV": {"rev-vdW-DF2": -1.43, "r²SCAN+rVV10": -1.46, "optB88-vdW": -1.38, "RPBE": -0.9, "range": "0.56 eV, 43% of their mean size (0.08 eV without RPBE)", "signs": "agree"}, "mean_of_all_copies_eV": {"rev-vdW-DF2": -1.38, "r²SCAN+rVV10": -1.4, "optB88-vdW": -1.34, "RPBE": -0.85}, "in_rev-vdW-DF2": {"copies_by_their_bonds": {"Si to 2 Pt and 1 Si": 2, "Si to 1 Pt and 1 Si": 1, "Si to 2 Si": 1}, "bonds_to_the_slab_Å": {"Si–Pt": "2.40 to 2.50", "Si–Si": "2.37 to 2.86"}, "to_the_nearest_other_copy_Å": "2.40 to 3.51", "contacts_of_bonding_length_between_copies": {"Si–Si": 2}, "mean_bader_charge_e": 0.26, "work_function_eV": 5.37, "largest_move_of_a_slab_atom_Å": 0.32, "the_last_copy_is_bonded": "Si to 2 Pt and 1 Si", "the_last_copy's_wavenumbers_cm-1": "66 84 176 215 316 521", "structure_Å": "Si 8.60 6.50 1.36; Cl 7.54 6.88 3.14; Si 6.12 2.64 0.86; Cl 6.49 3.57 2.67; Si -2.96 4.85 1.67; Cl -2.64 4.35 3.67; Si -3.46 8.52 0.92; Cl -2.91 9.61 2.60"}}, {"copies": 6, "per_nm²": 3.8, "each_further_copy_eV": {"rev-vdW-DF2": -1.27, "r²SCAN+rVV10": -1.3, "optB88-vdW": -1.22, "RPBE": -0.62, "range": "0.68 eV, 62% of their mean size (0.08 eV without RPBE)", "signs": "agree"}, "mean_of_all_copies_eV": {"rev-vdW-DF2": -1.35, "r²SCAN+rVV10": -1.36, "optB88-vdW": -1.3, "RPBE": -0.77}, "in_rev-vdW-DF2": {"copies_by_their_bonds": {"Si to 1 Pt and 1 Si": 3, "Si to 2 Pt and 1 Si": 2, "Si to 2 Si": 1}, "bonds_to_the_slab_Å": {"Si–Pt": "2.39 to 2.54", "Si–Si": "2.33 to 2.86"}, "to_the_nearest_other_copy_Å": "2.33 to 2.42", "contacts_of_bonding_length_between_copies": {"Si–Si": 4}, "mean_bader_charge_e": 0.24, "work_function_eV": 5.41, "largest_move_of_a_slab_atom_Å": 0.35, "the_last_copy_is_bonded": "Si to 1 Pt and 1 Si", "the_last_copy's_wavenumbers_cm-1": "69 93 170 277 323 515", "structure_Å": "Si 8.58 6.49 1.38; Cl 7.54 6.94 3.15; Si 6.32 2.55 0.98; Cl 6.68 3.64 2.71; Si 10.35 4.88 1.69; Cl 10.71 4.41 3.68; Si -3.45 8.47 0.92; Cl -2.97 9.56 2.62; Si -0.07 10.95 1.34; Cl 1.48 11.19 2.74; Si 4.55 0.97 1.40; Cl 3.51 1.25 3.18"}}, {"copies": 8, "per_nm²": 5.1, "each_further_copy_eV": {"rev-vdW-DF2": -1.23, "r²SCAN+rVV10": -1.24, "optB88-vdW": -1.22, "RPBE": -0.51, "range": "0.73 eV, 70% of their mean size (0.02 eV without RPBE)", "signs": "agree"}, "mean_of_all_copies_eV": {"rev-vdW-DF2": -1.32, "r²SCAN+rVV10": -1.33, "optB88-vdW": -1.28, "RPBE": -0.71}, "in_rev-vdW-DF2": {"copies_by_their_bonds": {"Si to 1 Pt and 1 Si": 3, "Si to 2 Pt and 1 Si": 3, "Si to 2 Si": 1, "Si to 1 Pt and 2 Si": 1}, "bonds_to_the_slab_Å": {"Si–Pt": "2.39 to 2.54", "Si–Si": "2.31 to 2.84"}, "to_the_nearest_other_copy_Å": "2.35 to 3.69", "contacts_of_bonding_length_between_copies": {"Si–Si": 4}, "mean_bader_charge_e": 0.27, "work_function_eV": 5.37, "largest_move_of_a_slab_atom_Å": 0.75, "the_last_copy_is_bonded": "Si to 1 Pt and 2 Si", "the_last_copy's_wavenumbers_cm-1": "60 76 177 211 367 508", "structure_Å": "Si -0.02 10.92 1.19; Cl 1.58 11.38 2.57; Si 9.97 4.76 1.84; Cl 10.21 4.20 3.83; Si -3.41 8.40 0.94; Cl -2.91 9.49 2.64; Si 4.51 0.89 1.39; Cl 3.51 1.15 3.19; Si 6.27 2.49 1.01; Cl 6.58 3.60 2.72; Si 8.46 6.53 1.42; Cl 7.42 7.01 3.18; Si 3.94 8.23 0.91; Cl 4.58 9.09 2.67; Si 0.49 6.45 1.17; Cl 1.89 5.60 2.47"}}, {"copies": 10, "per_nm²": 6.3, "each_further_copy_eV": {"rev-vdW-DF2": -1.42, "r²SCAN+rVV10": -1.37, "optB88-vdW": -1.4, "RPBE": -0.7, "range": "0.72 eV, 59% of their mean size (0.05 eV without RPBE)", "signs": "agree"}, "mean_of_all_copies_eV": {"rev-vdW-DF2": -1.34, "r²SCAN+rVV10": -1.34, "optB88-vdW": -1.3, "RPBE": -0.7}, "in_rev-vdW-DF2": {"copies_by_their_bonds": {"Si to 1 Pt and 1 Si": 4, "Si to 2 Pt and 1 Si": 4, "Si to 2 Si": 2}, "bonds_to_the_slab_Å": {"Si–Pt": "2.38 to 2.61", "Si–Si": "2.34 to 2.85"}, "to_the_nearest_other_copy_Å": "2.35 to 3.27", "contacts_of_bonding_length_between_copies": {"Si–Si": 6}, "mean_bader_charge_e": 0.26, "work_function_eV": 5.5, "largest_move_of_a_slab_atom_Å": 0.78, "the_last_copy_is_bonded": "Si to 2 Si", "the_last_copy's_wavenumbers_cm-1": "64 76 163 300 357 511", "structure_Å": "Si -0.04 10.76 1.16; Cl 1.55 11.20 2.56; Si 10.09 4.76 1.82; Cl 10.26 4.22 3.82; Si -3.43 8.39 0.94; Cl -2.92 9.47 2.64; Si 4.59 0.83 1.38; Cl 3.58 1.08 3.17; Si 6.35 2.43 1.01; Cl 6.75 3.47 2.75; Si 8.51 6.47 1.40; Cl 7.38 6.95 3.11; Si 11.02 -0.14 0.93; Cl 11.47 0.97 2.62; Si 3.70 8.07 1.00; Cl 4.48 9.04 2.67; Si 2.60 5.97 1.40; Cl 3.48 5.06 3.07; Si 0.36 6.54 1.81; Cl -0.10 6.63 3.84"}}, {"copies": 12, "per_nm²": 7.6, "mean_of_all_copies_eV": {"rev-vdW-DF2": -1.33, "r²SCAN+rVV10": -1.34, "optB88-vdW": -1.3, "RPBE": -0.66}, "in_rev-vdW-DF2": {"copies_by_their_bonds": {"Si to 2 Pt and 1 Si": 4, "Si to 2 Si": 3, "Si to 1 Pt and 1 Si": 3, "Cl to 1 Si; Si to 1 Pt and 1 Si": 1, "Si to 2 Pt": 1}, "bonds_to_the_slab_Å": {"Cl–Si": "2.28", "Si–Pt": "2.40 to 2.97", "Si–Si": "2.36 to 2.92"}, "to_the_nearest_other_copy_Å": "2.35 to 2.41", "contacts_of_bonding_length_between_copies": {"Si–Si": 8}, "mean_bader_charge_e": 0.24, "work_function_eV": 5.53, "largest_move_of_a_slab_atom_Å": 0.85, "the_last_copy_is_bonded": "Si to 2 Si", "the_last_copy's_wavenumbers_cm-1": "66 93 162 245 332 512", "structure_Å": "Si -0.02 10.72 1.07; Cl 1.92 11.43 2.22; Si 10.01 4.89 1.91; Cl 10.18 4.47 3.93; Si -3.28 8.40 0.95; Cl -2.57 9.36 2.66; Si 4.65 0.77 1.45; Cl 3.68 1.01 3.27; Si 6.21 2.53 1.03; Cl 6.76 3.52 2.76; Si 8.48 6.62 1.48; Cl 7.40 7.08 3.20; Si 11.75 0.51 1.32; Cl 10.64 1.13 3.00; Si 3.69 8.16 0.97; Cl 4.47 9.10 2.66; Si 2.67 6.02 1.41; Cl 3.64 5.21 3.08; Si 0.42 6.53 1.89; Cl 0.07 6.70 3.93; Si 0.00 2.28 0.95; Cl 0.74 3.11 2.71; Si 7.37 10.72 1.86; Cl 7.72 10.67 3.90"}}, {"copies": 13, "per_nm²": 8.2, "mean_of_all_copies_eV": {"rev-vdW-DF2": -1.26, "r²SCAN+rVV10": -1.26, "optB88-vdW": -1.23, "RPBE": -0.56}, "in_rev-vdW-DF2": {"copies_by_their_bonds": {"Si to 1 Pt and 1 Si": 4, "Si to 1 Si": 3, "Si to 2 Si": 2, "Si to 2 Pt and 1 Si": 2, "Si to 2 Pt": 2}, "bonds_to_the_slab_Å": {"Si–Pt": "2.34 to 2.64", "Si–Si": "2.30 to 2.90"}, "to_the_nearest_other_copy_Å": "2.33 to 2.44", "contacts_of_bonding_length_between_copies": {"Si–Si": 9}, "mean_bader_charge_e": 0.23, "work_function_eV": 5.58, "largest_move_of_a_slab_atom_Å": 0.73, "the_last_copy_is_bonded": "Si to 1 Si", "the_last_copy's_wavenumbers_cm-1": "93 123 174 294 398 539", "structure_Å": "Si -0.27 10.97 1.14; Cl 1.30 11.25 2.61; Si 10.02 4.94 1.90; Cl 10.28 4.55 3.92; Si -3.38 8.46 0.97; Cl -2.77 9.50 2.69; Si 4.75 1.26 1.73; Cl 4.57 1.57 3.77; Si 6.56 2.63 1.06; Cl 7.05 3.73 2.74; Si 8.46 6.63 1.49; Cl 7.36 7.06 3.21; Si 10.70 -0.10 1.21; Cl 10.45 1.31 2.77; Si 3.51 8.05 0.98; Cl 3.84 8.81 2.89; Si 2.49 5.96 1.36; Cl 3.51 5.15 3.02; Si 0.31 6.71 1.85; Cl -0.04 6.96 3.89; Si 0.03 2.53 1.06; Cl 0.48 3.67 2.74; Si 6.44 10.34 2.10; Cl 6.44 10.13 4.18; Si 0.46 0.34 1.90; Cl 1.52 0.64 3.64"}}, {"copies": 14, "per_nm²": 8.9, "each_further_copy_eV": {"rev-vdW-DF2": -0.28, "r²SCAN+rVV10": -0.25, "optB88-vdW": -0.17, "RPBE": 0.53, "range": "0.81 eV, 263% of their mean size (0.11 eV without RPBE)", "signs": "differ, but only by RPBE's"}, "mean_of_all_copies_eV": {"rev-vdW-DF2": -1.19, "r²SCAN+rVV10": -1.19, "optB88-vdW": -1.15, "RPBE": -0.49}, "in_rev-vdW-DF2": {"copies_by_their_bonds": {"Si to 2 Pt and 1 Si": 5, "Si to 1 Si": 5, "Si to 1 Pt and 1 Si": 2, "Si to 1 Pt": 1, "Si to 2 Pt": 1}, "bonds_to_the_slab_Å": {"Si–Pt": "2.39 to 2.73", "Si–Si": "2.33 to 2.85"}, "to_the_nearest_other_copy_Å": "2.14 to 3.05", "contacts_of_bonding_length_between_copies": {"Si–Si": 10, "Cl–Si": 1}, "mean_bader_charge_e": 0.2, "work_function_eV": 5.43, "largest_move_of_a_slab_atom_Å": 0.57, "the_last_copy_is_bonded": "Si to 1 Si", "the_last_copy's_wavenumbers_cm-1": "76 128 186 308 372 536", "structure_Å": "Si 3.90 8.24 0.93; Cl 4.61 9.26 2.62; Si 8.30 6.46 1.42; Cl 7.23 7.15 3.10; Si 1.58 5.57 0.89; Cl 2.03 6.67 2.62; Si 5.96 2.67 0.96; Cl 6.27 4.03 2.52; Si 9.52 4.59 2.15; Cl 9.20 4.10 4.15; Si 3.95 -0.15 1.83; Cl 4.69 1.05 3.52; Si 0.51 3.48 1.12; Cl -0.64 3.90 3.30; Si -3.55 8.31 0.98; Cl -3.13 9.14 2.85; Si 11.07 -0.17 0.89; Cl 11.51 0.99 2.55; Si 7.17 0.64 1.60; Cl 8.16 1.11 3.37; Si -0.04 10.50 1.90; Cl 0.51 9.75 3.75; Si -1.66 5.56 2.43; Cl -1.39 6.84 4.01; Si 1.74 0.24 2.39; Cl 0.76 -0.50 4.05; Si 2.20 2.51 2.41; Cl 2.53 3.51 4.20"}}, {"copies": 16, "per_nm²": 10.1, "mean_of_all_copies_eV": {"rev-vdW-DF2": -1.03, "r²SCAN+rVV10": -1.0, "optB88-vdW": -0.99, "RPBE": -0.28}, "in_rev-vdW-DF2": {"copies_by_their_bonds": {"Si to 1 Pt and 1 Si": 7, "Si to 1 Si": 5, "Si to 3 Pt and 1 Si": 3, "Si to 3 Pt and 2 Si": 1}, "bonds_to_the_slab_Å": {"Si–Pt": "2.42 to 2.93", "Si–Si": "2.28 to 2.92"}, "to_the_nearest_other_copy_Å": "2.23 to 2.43", "contacts_of_bonding_length_between_copies": {"Si–Si": 12, "Cl–Si": 1}, "mean_bader_charge_e": 0.23, "work_function_eV": 5.37, "largest_move_of_a_slab_atom_Å": 0.9, "the_last_copy_is_bonded": "Si to 3 Pt and 1 Si", "the_last_copy's_wavenumbers_cm-1": "133 164 218 275 308 324", "structure_Å": "Si 7.10 12.24 1.36; Cl 7.23 11.40 3.27; Si 1.98 8.12 1.78; Cl 2.00 9.04 3.66; Si 4.01 7.00 1.99; Cl 3.77 5.86 3.69; Si 8.90 8.99 2.02; Cl 8.62 8.62 4.05; Si 6.74 4.97 1.58; Cl 7.07 5.80 3.46; Si 11.59 2.13 1.69; Cl 11.84 2.89 3.61; Si 5.91 1.12 1.00; Cl 6.48 -0.25 2.50; Si 9.56 6.93 0.92; Cl 10.21 5.61 2.44; Si -2.94 10.91 1.61; Cl -2.70 11.75 3.50; Si 0.62 6.18 2.10; Cl 0.30 5.72 4.09; Si 8.27 3.24 1.30; Cl 8.37 2.49 3.24; Si -1.41 9.18 1.33; Cl -1.30 8.41 3.26; Si 5.22 3.16 2.05; Cl 4.89 2.80 4.06; Si 1.33 4.18 0.98; Cl 1.76 2.79 2.52; Si 10.06 0.28 2.13; Cl 9.87 -0.21 4.13; Si 4.82 10.20 0.93; Cl 5.35 8.64 2.67"}}], "denser_layers": "With 17 copies PET-MAD's relaxations left no such layer: a copy broke up (30 starts); a copy rose out of contact with the slab (2 starts). DFT didn't try that count. So the last row is where the search ended, and a real layer may saturate before or after it.", "unevenness": "In rev-vdW-DF2 these counts lie above patches of a thinner and a denser layer: 8 (0.23 eV a cell). Either the copies gather into islands, or the denser layer rebuilds the face, or the cell or the search missed a lower arrangement.", "lower_structures": ["In rev-vdW-DF2, with 16 in the cell, a start in which a copy broke up ended 0.34 eV a cell lower, so that layer is at best metastable."], "whether_the_methods_agree_on_further_copies": {"margin_eV": 0.05, "on_each_member's_sign": {"agree": 5, "disagree": 1}, "on_each_pair's_order": {"agree": 10, "disagree": 1, "too_close_to_tell": 4}}, "doubts": ["Some of these results are doubtful; see the notes after them."], "notes_on_the_results": {"doubts": ["With 12, 16 in the cell, atoms of the slab move by up to 0.9 Å, which the listed structures don't show. So those energies include a lifting of atoms or a rebuilding of the face, which wasn't searched for itself. They can lie several eV a cell above the lowest, so no further copy's energy is listed between such a row and the next."]}, "run_times": ["a search for a fragment's layers with the learned potential PET-MAD (136 atoms): 3,216 s on 16 vCPUs (AMD EPYC).", "anneals by molecular dynamics, and relaxations with a learned potential, and not DFT, 9 runs (98 to 128 atoms): 76 to 130 s each on one shared H100.", "relaxations with a learned potential, and not DFT, 9 runs (98 to 128 atoms): 1 to 2 s each on one shared H100.", "rev-vdW-DF2 relaxation of a slab in our DFT code, 39 runs (96 to 128 atoms): 43 to 388 s each on 16 vCPUs (AMD EPYC, Intel Xeon).", "rev-vdW-DF2 single point on a slab in our DFT code, with a search for lower electronic states, 11 runs (96 to 128 atoms): 25 to 583 s each on 16 vCPUs (AMD EPYC).", "r²SCAN+rVV10 single point on a slab in our DFT code, with a search for lower electronic states, 10 runs (96 to 128 atoms): 137 to 304 s each on 16 vCPUs (AMD EPYC).", "optB88-vdW single point on a slab in our DFT code, with a search for lower electronic states, 10 runs (96 to 128 atoms): 42 to 77 s each on 16 vCPUs (AMD EPYC, Intel Xeon).", "RPBE single point on a slab in our DFT code, with a search for lower electronic states, 10 runs (96 to 128 atoms): 25 to 55 s each on 16 vCPUs (AMD EPYC).", "rev-vdW-DF2 force constants of an adsorbate by finite differences in our DFT code, 9 runs (98 to 128 atoms): 303 to 492 s each on 16 vCPUs (AMD EPYC, Intel Xeon)."]}